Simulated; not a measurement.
{"formula": "Ti2WFe", "space_group": "P4/mmm", "property": "magnetic ground state among collinear orders", "method": {"name": "r²SCAN", "program": "dft", "known_error": "On metals of V to Ni other than oxides and halides in our tests, it told rightly whether a magnet has a net moment or is an antiferromagnet in 82 of 96, made strong magnets' net moments 14% too large on average, and gave moments to 13 of 22 that have no magnetic order. Its competing phases and elements may have used any of our builds. Put on one zero, their energies agreed within 0.13 meV per atom in nine of ten, but about one magnetic run in fifty ended in another state."}, "notes": ["The moments are spins alone, and a site's is that within a sphere whose radius is about 0.4 of its atom's shortest bond.", "The values with spin–orbit coupling rest on a further run, with no atom moved and the spins started along c. All the others leave it out.", "r²SCAN puts the magnetic metals Cr, Fe and Co too low in energy beside many of their compounds, so one that has been made can seem unstable, most of all where that element is among its competing phases.", "Plain r²SCAN's moments in the antiferromagnetic metals that we tested were about right where the measured ones are large, but 1 to 2 μB too high where those are about 2 μB or less. Plain r²SCAN also gives moments, small or large, to many metals that have no magnetic order."], "caution": "Some of these results are doubtful; see the notes after them.", "values": {"magnetic_order": "antiferromagnetic", "kind_of_order_is_decided_in_this_method": true, "net_moment_μB_per_formula_unit": 0.0, "site_moments_μB": {"Ti": [0.47, -0.47], "Fe": [2.07, -2.07]}, "with_spin_orbit": {"sizes_of_spin_moments_μB": {"Ti": 0.47, "Fe": 2.02}}, "without_it_on_the_same_k_points": {"sizes_of_spin_moments_μB": {"Ti": 0.47, "Fe": 2.04}}, "list_of_orders": [{"order": "parallel spins on Fe (1.6 μB on Fe)", "energy_meV_per_magnetic_atom": 0}, {"order": "the ground state's order (spins opposed in none of the Fe–Fe pairs at 3.05 Å and all at 6.28 Å)", "energy_meV_per_magnetic_atom": 5.0}, {"order": "spins opposed in 1/4 of the Fe–Fe pairs at 3.05 Å and none at 6.28 Å (1.1 μB on Fe)", "energy_meV_per_magnetic_atom": 28}, {"order": "no moments", "energy_meV_per_magnetic_atom": 31}]}, "structure": {"cell": {"a": 3.084, "c": 6.216}, "sites": [["Ti", "2g", 0, 0, 0.2621], ["W", "1c", 0.5, 0.5, 0], ["Fe", "1d", 0.5, 0.5, 0.5]], "relaxed_in": "r²SCAN", "starting_structure": "a calculated one from the Alexandria database"}, "ground_state": {"method": "r²SCAN", "program": "dft", "energy_above_hull_meV_per_atom": 121}, "notes_on_the_results": {"notes": ["By their coarse meshes of k-points, the list's energies can be several meV off.", "Spins are parallel out to 6.17 Å, and opposed in all of the Fe–Fe pairs at 6.22 Å and in none at 6.90 Å. The spins form alternating (001) layers, 6.2 Å apart.", "This is the lowest state found from 14 collinear starts. The list's distances and energies, per Fe, are from rougher runs with fewer k-points, on the structure relaxed from parallel spins. With the two compared states relaxed and with the full k-points, this state lies 4.2 meV per Fe below the state whose large Fe spins are parallel."]}}